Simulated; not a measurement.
{"step": "cyclo[CH2CH2CHCHCH]* → CpH* + H*", "abbreviations": {"CpH": "cyclopentadiene, C5H6"}, "face": "Al₃Sc(111)", "about": "Part of a network of reactions for the thermal atomic layer deposition of Al3Sc on itself. The slab was cut from the crystal at rev-vdW-DF2's lattice (a = 4.094 Å), and is 7.3 Å thick, with its lowest 50% of atoms held and Al and Sc outermost. In rev-vdW-DF2 it had the lowest surface energy of 9 endings of 5 low-index faces that aren't polar, each in its smallest cell, at chemical potentials midway between those of the film's equilibria with its two neighbouring solids. In rev-vdW-DF2's tests of this slab with Cl, CO and an adatom, a finer k-mesh than the energies' moved an energy of adsorption by up to 0.03 eV (2.3%), a wider cell (where the site was the same) by 0.04 eV (2.8%), and more held layers by 0.11 eV (7.6%), where the percentages are of those energies' mean size.", "method": "Plane-wave PAW DFT in our DFT code. rev-vdW-DF2 made the structures and vibrations, from starts that learned potentials proposed, and r²SCAN+rVV10, optB88-vdW and RPBE are single points on those structures. optB88-vdW is close kin to rev-vdW-DF2, so their agreement shows little, and RPBE has no dispersion, so it binds large fragments too weakly. A star marks what is adsorbed. Each fragment is alone in its cell on a clean face, where a film that grows is crowded and rough. Energies are electronic, with no zero-point energy unless they say so. The slab is Al48Sc16, with its lowest 32 atoms held, in a cell of 1.16 nm² by 25 Å, with a dipole correction. Its k-mesh is 2×2 shifted for structures and 3×3 shifted for energies, which are extrapolated from a Gaussian smearing of 0.2 eV. Each energy had a search for lower electronic states. rev-vdW-DF2's also tested for a magnet, and the other methods have spin only where it found one. Wavenumbers are with the slab held still, so by the reduced mass the stretch of a bond to one of its atoms is too low, by up to about half where that atom is much the lighter. Reactants and products are each at their lowest found, and apart, from runs that aren't among those timed here. Atoms count as bonded within 1.22 times the sum of their covalent radii plus 0.1 Å, and hollows of different stacking aren't told apart.", "search": "The learned potential PET-MAD began 18 scans and 40 guesses with the bonds half made, and refined the lowest, which it also tried at 24 other places. Another learned potential climbed from 32 copies of the lowest tops. DFT tried 3 of the lowest paths, and a lower one may exist. Moves between sites and conformers are taken to be faster than the step. One calculator jumped between all these structures, which is the likely cause of any warning on its trajectory's energy.", "known_errors": ["Against 15 barriers of small molecules on Ru, Rh, Ir and NiAl, derived from measurements (three are those of functionals that match molecular beams, one of them RPBE), the mean absolute error was 0.41 eV (46% of the mean size) in rev-vdW-DF2, 0.50 (55%) in r²SCAN+rVV10, 0.35 (39%) in optB88-vdW and 0.16 (18%) in RPBE. On average rev-vdW-DF2 put the 7 from the gas 0.56 eV (77%) too low, the 5 splittings on the surface 0.29 eV (31%) too low and the 3 recombinations 0.28 eV (22%) too high. In rev-vdW-DF2, 29 differences between them of over 0.2 eV (0.87 on average) were 58% off, and 86% had the right sign. So rev-vdW-DF2 missed our pass mark (0.2 eV and 25%, with differences under 50% off and 85% right in sign). RPBE met it. Trends between faces are barely tested. No measured case had a halogen, a precursor or a large ligand, or was on Mo or a silicide.", "A random 162 steps were searched again on PET-MAD alone, about three times as hard and from another seed. In rev-vdW-DF2 its top was over 0.1 eV lower (about 14% of a typical barrier) in 24, and that much higher in 11. Only 10 of the lower ones were converged saddles that lead to the products, and those were at most 0.5 eV lower.", "As a test of the program alone, VASP made r²SCAN+rVV10 single points on the same structures for 1099 steps of smaller fragments without spin. Its barriers differed from our DFT code's by a mean 0.004 eV (0.6% of their mean size), and by at most 0.03."], "outcome": "The top is a saddle that was converged on DFT's forces, with a negative curvature along its mode. DFT relaxations from its two sides gave the structures before and after it. Those could stop at 0.05 eV/Å, so either may be a shelf and no true minimum.", "top_above_the_reactants_eV": {"rev-vdW-DF2": 0.38, "r²SCAN+rVV10": 0.39, "optB88-vdW": 0.45, "RPBE": 0.64, "range": "0.26 eV, 56% of their mean size (0.07 eV without RPBE)"}, "reaction_energy_eV": {"rev-vdW-DF2": -0.22, "r²SCAN+rVV10": -0.24, "optB88-vdW": -0.18, "RPBE": 0.02, "range": "0.26 eV, 158% of their mean size (0.06 eV without RPBE)", "signs": "too near zero to tell"}, "rates": {"about": "By transition-state theory, at kT/h over the highest in free energy of the top and the two sides, with no tunnelling, diffusion or count of equivalent paths. Where two fragments meet, a constant is per site, and is to be multiplied by both coverages. The adsorbate's atoms vibrate harmonically on a rigid slab, with imaginary modes and those under 50 cm⁻¹ raised to that, which understates the entropy of what is loosely bound.", "°C": [200, 300, 400], "forward": {"rev-vdW-DF2_zero_point_change_to_the_top_eV": -0.18, "rev-vdW-DF2_prefactor_over_the_top_at_300_°C_per_s": "1.3e+12", "log10_rate_constant_per_s": {"rev-vdW-DF2": [9.9, 10.4, 10.7], "r²SCAN+rVV10": [9.8, 10.3, 10.6], "optB88-vdW": [9.2, 9.7, 10.1], "RPBE": [7.2, 8.1, 8.7], "range": [2.7, 2.3, 2.0], "range_without_RPBE": [0.7, 0.7, 0.6]}}, "backward": {"rev-vdW-DF2_zero_point_change_to_the_top_eV": -0.04, "rev-vdW-DF2_prefactor_over_the_top_at_300_°C_per_s": "5.8e+12", "log10_rate_constant_per_s": {"rev-vdW-DF2": [6.8, 7.9, 8.6], "r²SCAN+rVV10": [6.4, 7.6, 8.4], "optB88-vdW": [6.4, 7.5, 8.3], "RPBE": [6.5, 7.6, 8.4], "range": [0.4, 0.4, 0.3], "range_without_RPBE": [0.4, 0.4, 0.3]}}}, "in_rev-vdW-DF2": {"apart": {"cyclo[CH2CH2CHCHCH]*": "C to 1 Sc; C to 1 Al and 1 Sc", "CpH*": "C to 1 Sc (×2); C to 1 Al and 1 Sc (×2)", "H*": "H to 2 Al and 1 Sc"}, "along_the_path": {"before": {"eV_against_the_top_on_the_structures_mesh": -0.31, "parting_C8–H9_Å": 1.15, "bonded": "C to 1 Sc (×3); C to 1 Al and 1 Sc; H to 1 Sc"}, "top": {"eV_against_the_top_on_the_structures_mesh": 0.0, "parting_C8–H9_Å": 1.59, "bonded": "C to 1 Al and 1 Sc (×2); C to 1 Sc (×2); H to 1 Al and 1 Sc"}, "after": {"eV_against_the_top_on_the_structures_mesh": -0.31, "parting_C8–H9_Å": 2.55, "bonded": "C to 1 Al and 1 Sc (×2); C to 1 Sc (×2); H to 2 Al and 1 Sc"}}, "at_the_top": {"bonds_to_the_slab_Å": {"C1–Al(s)": [2.37], "C1–Sc(s)": [2.41], "C3–Al(s)": [2.18], "C3–Sc(s)": [2.6], "C8–Sc(s)": [2.54], "H9–Al(s)": [1.95], "H9–Sc(s)": [1.99], "C11–Sc(s)": [2.4]}, "own_bonds_Å": {"C1–C3": 1.5, "C3–C5": 1.54, "C5–C8": 1.52, "C1–C11": 1.45, "C8–C11": 1.42}, "bader_charge_e": -1.62, "bader_charges_e": {"C1": -0.47, "C3": -0.58, "C5": 0.05, "C8": -0.1, "C11": -0.17}, "work_function_eV": {"clean": 4.43, "with_it": 3.87}, "d_band_centre_of_the_bonded_atoms_when_clean_eV": 1.95, "largest_move_of_a_slab_atom_Å": 0.3, "wavenumbers_cm-1": "842i 94 119 136 221 291 304 433 547 645 697 731 767 791 873 888 935 963 983 1007 1025 1061 1133 1158 1210 1255 1295 1323 1377 1438 2868 2913 2958 2976 3067 3116", "structure_Å": "C1 0.00 0.00 1.91; H2 -0.99 -0.27 2.31; C3 0.47 1.43 1.90; H4 -0.31 2.11 2.28; C5 1.77 1.45 2.73; H6 2.49 2.22 2.40; H7 1.57 1.62 3.80; C8 2.27 0.03 2.52; H9 3.16 0.24 1.23; H10 3.14 -0.35 3.06; C11 1.14 -0.80 2.32; H12 1.09 -1.87 2.55; Sc(s) 1.57 -0.06 0.08; Al(s) -1.31 -0.24 -0.06; Al(s) 0.27 2.50 0.02; Al(s) 4.55 -0.16 -0.07"}}, "run_times": ["a search for a fragment's poses with the learned potential PET-MAD (76 atoms): 744 s on 16 vCPUs (AMD EPYC).", "a search for a step's saddles with the learned potential PET-MAD (76 atoms): 1,859 s on 16 vCPUs (AMD EPYC).", "rev-vdW-DF2 search for a saddle and its ends in our DFT code, with the learned potential PET-MAD choosing the steps (76 atoms): 766 s on 16 vCPUs (AMD EPYC).", "rev-vdW-DF2 relaxation of a slab in our DFT code (64 atoms): 17 s on 16 vCPUs (AMD EPYC).", "rev-vdW-DF2 single point on a slab in our DFT code, with a search for lower electronic states, 3 runs (64 to 76 atoms): 14 to 231 s each on 16 vCPUs (AMD EPYC, Intel Xeon).", "r²SCAN+rVV10 single point on a slab in our DFT code, with a search for lower electronic states, 2 runs (64 to 76 atoms): 59 to 118 s each on 16 vCPUs (AMD EPYC).", "optB88-vdW single point on a slab in our DFT code, with a search for lower electronic states, 2 runs (64 to 76 atoms): 23 to 42 s each on 16 vCPUs (AMD EPYC).", "RPBE single point on a slab in our DFT code, with a search for lower electronic states, 2 runs (64 to 76 atoms): 12 to 29 s each on 16 vCPUs (AMD EPYC).", "searches for saddles and their ends with a learned potential, and not DFT (76 atoms): 8 s on one shared H100.", "rev-vdW-DF2 force constants of an adsorbate by finite differences in our DFT code, 2 runs (76 atoms): 449 to 525 s each on 16 vCPUs (AMD EPYC)."]}